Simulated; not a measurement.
{"formula": "La2Rh4GaSn3", "space_group": "P-4m2", "property": "plasma frequency and Fermi velocity", "method": {"name": "r²SCAN", "program": "The DFT code and BoltzTraP2 26.3.1", "known_error": "In our tests on 28 metals, its plasma frequencies missed the measured ones by 13% in the median and were mostly too high, most of all in the magnets Fe and FeSn, at 1.7 and 2.6 times the measured."}, "notes": ["BoltzTraP2 interpolated the bands from 252 irreducible k-points. The sums over the Fermi surface are at 300 K, without spin–orbit coupling. The plasma frequency is Drude's, unscreened. All electrons are taken to have one mean free path λ, which isn't calculated. Correlations that make electrons heavier are left out."], "values": {"plasma_frequency_eV": 3.63, "rms_fermi_velocity_1e5_m_per_s": 3.93, "resistivity_times_mean_free_path_1e-16_ohm_m2": 15.8, "lowest_plasma_frequency_eV": 2.2, "highest_plasma_frequency_eV": 4.16, "resistivity_times_mean_free_path_along_best_axis_1e-16_ohm_m2": 12.0, "resistivity_times_mean_free_path_along_worst_axis_1e-16_ohm_m2": 41.9}, "structure": {"cell": {"a": 4.467, "c": 10.603}, "sites": [["La", "2g", 0, 0.5, 0.2538], ["Rh", "1a", 0, 0, 0], ["Rh", "1b", 0.5, 0.5, 0], ["Rh", "2g", 0, 0.5, 0.6248], ["Ga", "1c", 0.5, 0.5, 0.5], ["Sn", "1d", 0, 0, 0.5], ["Sn", "2g", 0, 0.5, 0.8695]], "relaxed_in": "r²SCAN", "starting_structure": "a calculated one from the Alexandria database"}, "ground_state": {"method": "r²SCAN", "program": "dft", "energy_above_hull_meV_per_atom": 26, "magnetic_order": "none"}, "notes_on_the_results": {"notes": ["The plasma frequency is 4.16 eV in the ab plane and 2.20 along c, with a root mean square of 3.63. On their own k-mesh, these sums have 0.69 states per eV and atom at the Fermi level.", "The resistivity times λ is 12.0 × 10⁻¹⁶ Ω m² in the ab plane and 41.9 along c, with a harmonic mean of 15.8."]}, "run_times": {"this_property": ["r²SCAN single point with band energies (10 atoms, 200 k-points, bands at 50 k-points): 27 s on 4 vCPUs (AMD EPYC).", "r²SCAN single point with band energies, 4 runs (10 atoms, 200 k-points): from 14 s (bands at 105 k-points) to 38 s (bands at 320 k-points) on 16 vCPUs (AMD EPYC), summing to 1.9 min.", "BoltzTraP2, band interpolation and Boltzmann transport, 3 runs (10 atoms, 9 bands): from 4 s (50 irreducible k-points) to 6 s (252 irreducible k-points) on 4 vCPUs (Intel Xeon), summing to 14 s.", "Together these used 33 vCPU-minutes."]}}